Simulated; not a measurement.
{"formula": "MgSn2O5", "space_group": "Cmcm", "property": "point defect", "of": {"defect": "interstitial O"}, "method": {"name": "HSE06 supercell at one k-point, with the atoms held where r²SCAN left them after a search in PBEsol, and corrected for its size", "program": "VASP 6.6.1, with our DFT code for the band gap and the permittivities, and pydefect 0.10.1 for the correction", "known_error": "This sort of defect wasn't checked systematically, but donors' levels deeper than 0.1 eV were 0.3 eV from measured ones on average, and anion vacancies' 0.5 eV."}, "notes": ["Charges from +4 to −2 were calculated, in a supercell of 80 atoms whose images lie 10.2 Å apart. There, at one mean-value k-point, away from Γ, VASP relaxed 25 defect structures with PBEsol, and then, with r²SCAN, the best at each charge that the defect held. A relaxation stops, often at its first step in the second functional, once it is predicted to gain under 4 meV more in the first or 8 meV in the second, and that gain is counted. One that runs out of steps may have up to 50 meV left. The size correction (after Kumagai and Oba) uses a static permittivity of 8.1 to 10.8 by axis.", "Each charge's spin was chosen at a k-point that splits degenerate levels, and in PBEsol unless another came close there, so a higher one may be the true one. Only its likeliest places were calculated, so a lower one may have been missed. Only the nearest neighbours are listed, so longer bonds may be left out.", "The remaining notes are on the crystal's structure and ground state.", "The gap in r²SCAN is typically 20 to 30% too narrow, by our tests."], "caution": "Some of these results are doubtful; see the notes after them.", "structure": {"cell": {"a": 3.941, "b": 10.319, "c": 10.214}, "sites": [["Mg", "4c", 0, 0.1877, 0.25], ["Sn", "8f", 0, 0.1356, 0.5666], ["O", "4c", 0, 0.7745, 0.25], ["O", "8f", 0, 0.0516, 0.1151], ["O", "8f", 0, 0.3059, 0.0642]], "relaxed_in": "r²SCAN", "starting_structure": "a calculated one from the Materials Project"}, "values": {"host_band_gap_eV": 3.6, "stable_charges": [2, 1, 0, -2], "transition_levels": [{"charges": "+2/+1", "above_valence_band_eV": 0.88, "below_conduction_band_eV": 2.72}, {"charges": "+1/0", "above_valence_band_eV": 1.19, "below_conduction_band_eV": 2.41}, {"charges": "0/-2", "above_valence_band_eV": 3.06, "below_conduction_band_eV": 0.54}]}, "ground_state": {"method": "r²SCAN", "program": "our DFT code", "energy_above_hull_meV_per_atom": 57, "magnetic_order": "none"}, "notes_on_the_results": {"notes": ["VASP then ran HSE06 on five of the defect's structures and on the perfect cell, with the atoms held. Those are the states that were stable in r²SCAN or might become so, and the hybrid hasn't tested any other charge. The valence-band top is the perfect cell's highest level, moved by r²SCAN's step from its k-point to the true top, and the gap of 3.6 eV is HSE06's by our DFT code. These values leave out spin–orbit coupling, which hardly changes the ground state's gap.", "As the Fermi level rises through the gap, the defect's charge goes from +2 to +1, then 0, then −2. (+2/+1) lies 0.88 eV above the valence-band top and 2.72 eV below the conduction-band bottom. (+1/0) lies 1.19 eV above the valence-band top and 2.41 eV below the conduction-band bottom. (0/−2) lies 3.06 eV above the valence-band top and 0.54 eV below the conduction-band bottom. It takes more than one electron at once (negative U), and there the charge −1 lies 0.26 eV higher.", "Counting from the valence-band top, the study from r²SCAN's energies, in the same gap, has (+2/+1) at 0.78 eV; (+1/0) at 1.09 eV; (0/−2) at 2.95 eV.", "At a charge of −2, it has 2 Sn at 2.07 Å and 1 O at 2.45 Å. At a charge of 0, it has 1 O at 1.59 Å, and one O atom has moved 0.8 Å away from it. At a charge of +1, with one unpaired electron and 92% of the atoms' spin on two O, it has 1 O at 1.41 Å, and one O atom has moved 0.8 Å away from it. At a charge of +2, it has 2 O at 1.48 Å, and 2 O atoms have moved 0.8 Å towards it.", "At a charge of +1, HSE06 leaves a force of 1.5 eV/Å, net of any in the perfect cell, on an atom, so that state might gain up to some tenths of an eV by relaxing.", "In the study in r²SCAN, the last hole at a charge of +2 is bound hardly more deeply, if at all, than one that traps itself in the perfect crystal, which gains 0.78 eV with its self-interaction avoided. So it may belong or pass to the host, and that charge may not be stable. HSE06 often makes so wide a gap too narrow, by a few tenths of an eV or, in the widest, by over 2 eV, so levels may lie further from one edge or both than is given, and one just inside the true gap may be missed."]}, "run_times": {"this_property": ["Our DFT code, r²SCAN single point (16 atoms, 48 k-points): 13 s on 4 vCPUs (Intel Xeon Platinum 8488C).", "Our DFT code, HSE06 single point with band energies (16 atoms, 81 k-points, bands at 3 k-points): 86 s on 16 vCPUs (AMD EPYC).", "Our DFT code, r²SCAN single point with band energies (16 atoms, 96 k-points, bands at 4 k-points): 8 s on 4 vCPUs (Intel Xeon 6975P-C).", "Our DFT code, r²SCAN DFPT Γ-point phonons, permittivity and Born charges with their ground state (16 atoms, 80 k-points, further k-points of its own for the field's response): 88 s on 4 vCPUs (Intel Xeon 6975P-C).", "pydefect, finite-size charge corrections, 30 runs: 2 to 3 s each on 4 vCPUs (AMD EPYC), summing to 74 s.", "Its runs, timed or not, include those on the perfect crystal, and the semilocal search for the defect's structures."]}}